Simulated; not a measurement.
{"formula": "In2Ga6Al", "space_group": "Cmmm", "property": "Bader charges", "method": {"name": "r²SCAN, with Bader's analysis of the density", "program": "our DFT code", "known_error": "In our tests on over 100 crystals, our DFT code's and VASP's mean charges of an element differed by 0.01 e in the median, and by about 0.3 e at most, in perchlorates, where our DFT code's match a calculation with all the electrons."}, "notes": ["Sites are numbered by element in the order of the structure's list, and are given only where an element's atoms differ by 0.05 e or more.", "A Bader charge is not an oxidation state: in a salt it's usually smaller, and in an alloy it also counts how the atoms share the space.", "Our own script averages the atoms' charges, and gives any maximum of the density on a bond between two like atoms of a non-metal or metalloid to those atoms.", "Electrons between the atoms, as in an electride, count as an atom's unless the density has a maximum there."], "structure": {"cell": {"a": 6.661, "b": 16.777, "c": 3.301}, "sites": [["In", "4i", 0, 0.2216, 0], ["Ga", "4g", 0.1863, 0, 0], ["Ga", "8q", 0.2039, 0.3635, 0.5], ["Al", "2c", 0.5, 0, 0.5]], "relaxed_in": "r²SCAN", "starting_structure": "a calculated one from the Alexandria database"}, "values": {"mean_charges_e": {"In": 0.21, "Ga": -0.27, "Al": 1.18}, "charges_of_unlike_sites_e": {"Ga1": -0.33, "Ga2": -0.24}, "mean_basin_volumes_Å3": {"In": 22.9, "Ga": 21.3, "Al": 10.9}}, "ground_state": {"method": "r²SCAN", "program": "our DFT code", "energy_above_hull_meV_per_atom": 119, "magnetic_order": "none"}, "run_times": {"this_property": ["Our DFT code, r²SCAN single point with Bader charges (9 atoms, 486 k-points): 32 s on 4 vCPUs (AMD EPYC)."]}}